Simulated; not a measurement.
{"series": "β-Hydride elimination from OiPr in M(OiPr), in the gas", "what_changes": "the central atom, M", "about": "These values are gathered from the members' own records, and the series may have further members that aren't given here. A pair of members is compared in the methods that have both. The methods disagree on it if two put it in opposite orders, each by more than any stated margin, and it's otherwise too close to tell if one is within that margin. Signs are counted likewise. A percentage is null where the mean size is within the margin. Agreement between methods doesn't show that they're right.", "quantities": [{"quantity": "the reaction's enthalpy at 298 K, in kJ/mol", "methods_and_checks": ["Single points, in Gaussian bases, on PBE0-D3(BJ) structures, with shared vibrational and spin–orbit terms. CCSD(T) is in a triple-zeta basis, with MP2's correction to quadruple zeta. A member may never have been made. The check that follows covers only the members that are marked as within it. On 16 measured enthalpies of reductive elimination (of H2, CH4, SiH4 or a halogen, mostly from groups 13 and 14), ωB97M-V is off by a mean of 11 kJ/mol (3.7%), and passes the marks that were set beforehand."], "members": [{"member": "Li(OiPr)", "ωB97M-V": 187.4, "PBE0-D3(BJ)": 197.2, "r²SCAN-D4": 192.9, "ωB97M(2)": 192.0, "CCSD(T)": 199.0}, {"member": "Cu(OiPr)", "ωB97M-V": 36.9, "PBE0-D3(BJ)": 43.2, "r²SCAN-D4": 46.1, "ωB97M(2)": 47.2, "CCSD(T)": 52.1}, {"member": "Ga(OiPr)", "ωB97M-V": 175.8, "PBE0-D3(BJ)": 182.3, "r²SCAN-D4": 186.3, "ωB97M(2)": 183.8, "CCSD(T)": 182.4}, {"member": "In(OiPr)", "ωB97M-V": 144.1, "PBE0-D3(BJ)": 151.0, "r²SCAN-D4": 154.4, "ωB97M(2)": 153.6, "CCSD(T)": 152.8}], "agreement": {"margin": 4.0, "all methods": {"on_each_member's_sign": {"agree": 4, "disagree": 0}, "on_each_pair's_order": {"agree": 6, "disagree": 0}}, "PBE0-D3(BJ) against ωB97M-V": {"on_each_member's_sign": {"agree": 4, "disagree": 0}, "on_each_pair's_order": {"agree": 6, "disagree": 0}, "mean_difference": 7.37, "mean_absolute_difference_as_percent_of_the_mean_size": 5.4, "mean_absolute_difference_in_changes_between_members_as_percent_of_their_mean_size": 2.3}, "r²SCAN-D4 against ωB97M-V": {"on_each_member's_sign": {"agree": 4, "disagree": 0}, "on_each_pair's_order": {"agree": 6, "disagree": 0}, "mean_difference": 8.88, "mean_absolute_difference_as_percent_of_the_mean_size": 6.5, "mean_absolute_difference_in_changes_between_members_as_percent_of_their_mean_size": 3.3}, "ωB97M(2) against ωB97M-V": {"on_each_member's_sign": {"agree": 4, "disagree": 0}, "on_each_pair's_order": {"agree": 6, "disagree": 0}, "mean_difference": 8.1, "mean_absolute_difference_as_percent_of_the_mean_size": 6.0, "mean_absolute_difference_in_changes_between_members_as_percent_of_their_mean_size": 3.8}, "CCSD(T) against ωB97M-V": {"on_each_member's_sign": {"agree": 4, "disagree": 0}, "on_each_pair's_order": {"agree": 6, "disagree": 0}, "mean_difference": 10.5, "mean_absolute_difference_as_percent_of_the_mean_size": 7.7, "mean_absolute_difference_in_changes_between_members_as_percent_of_their_mean_size": 5.9}}}, {"quantity": "the saddle point's enthalpy over the separate reactants at 298 K, in kJ/mol", "methods_and_checks": ["Single points, in Gaussian bases, on PBE0-D3(BJ) structures, with shared vibrational and spin–orbit terms. CCSD(T) is in a triple-zeta basis, with MP2's correction to quadruple zeta. A member may never have been made. The check that follows covers only the members that are marked as within it. A check on 9 measured activation energies (of β-hydride elimination from alkyls of B, Al and Ga, and of the decay of SiH4, Si2H6 and GeH4) missed its marks, as only 5 gave a saddle in PBE0. With ωB97M-V added for such saddles, 9 of the same cases give one, and ωB97M-V is off by a mean of 10 kJ/mol (6.3%), and most on Si2H6, whose saddle lies under its products. Its changes between like molecules are 83% off, and too few are clear for a verdict."], "members": [{"member": "Li(OiPr)", "note": "PBE0-D3(BJ) gave no saddle here that could be followed down to both sides, so for this barrier the structures and vibrations of the saddle and the reactants are ωB97M-V's. In enthalpy the saddle lies below the separate products, so parting those takes more than this barrier.", "ωB97M-V": 111.8, "PBE0-D3(BJ)": 113.6, "r²SCAN-D4": 106.5, "ωB97M(2)": 118.8, "CCSD(T)": 124.0}, {"member": "Cu(OiPr)", "ωB97M-V": 95.4, "PBE0-D3(BJ)": 97.3, "r²SCAN-D4": 95.6, "ωB97M(2)": 97.2, "CCSD(T)": 89.9}, {"member": "In(OiPr)", "note": "PBE0-D3(BJ) gave no saddle here that could be followed down to both sides, so for this barrier the structures and vibrations of the saddle and the reactants are ωB97M-V's. In enthalpy the saddle lies below the separate products, so parting those takes more than this barrier.", "ωB97M-V": 115.9, "PBE0-D3(BJ)": 111.6, "r²SCAN-D4": 103.8, "ωB97M(2)": 122.2, "CCSD(T)": 122.3}], "agreement": {"margin": 4.0, "all methods": {"on_each_member's_sign": {"agree": 3, "disagree": 0}, "on_each_pair's_order": {"agree": 2, "disagree": 0, "too_close_to_tell": 1}}, "PBE0-D3(BJ) against ωB97M-V": {"on_each_member's_sign": {"agree": 3, "disagree": 0}, "on_each_pair's_order": {"agree": 2, "disagree": 0, "too_close_to_tell": 1}, "mean_difference": -0.2, "mean_absolute_difference_as_percent_of_the_mean_size": 2.5, "mean_absolute_difference_in_changes_between_members_as_percent_of_their_mean_size": 30.2}, "r²SCAN-D4 against ωB97M-V": {"on_each_member's_sign": {"agree": 3, "disagree": 0}, "on_each_pair's_order": {"agree": 2, "disagree": 0, "too_close_to_tell": 1}, "mean_difference": -5.73, "mean_absolute_difference_as_percent_of_the_mean_size": 5.4, "mean_absolute_difference_in_changes_between_members_as_percent_of_their_mean_size": 60.0}, "ωB97M(2) against ωB97M-V": {"on_each_member's_sign": {"agree": 3, "disagree": 0}, "on_each_pair's_order": {"agree": 2, "disagree": 0, "too_close_to_tell": 1}, "mean_difference": 5.03, "mean_absolute_difference_as_percent_of_the_mean_size": 4.7, "mean_absolute_difference_in_changes_between_members_as_percent_of_their_mean_size": 25.4}, "CCSD(T) against ωB97M-V": {"on_each_member's_sign": {"agree": 3, "disagree": 0}, "on_each_pair's_order": {"agree": 2, "disagree": 0, "too_close_to_tell": 1}, "mean_difference": 4.37, "mean_absolute_difference_as_percent_of_the_mean_size": 7.5, "mean_absolute_difference_in_changes_between_members_as_percent_of_their_mean_size": 86.3}}}]}